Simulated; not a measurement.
{"formula": "TiRuOsSi", "space_group": "F-43m", "property": "Mössbauer parameters", "of": {"nucleus": "99Ru"}, "method": {"name": "r²SCAN", "program": "dft", "known_error": "In our tests its isomer shifts missed 11 measured ones by 0.06 mm/s on average, of a range of 1.9."}, "notes": ["The parameters are for atoms at rest. Velocities are for the γ ray of 89.4 keV.", "The isomer shift is against Ru metal, from the density at the nucleus by a straight line that is fitted to the measured shifts of 11 sites. Four of those are complex ions, which we calculated in salts of our own choice.", "The values leave out spin–orbit coupling.", "The remaining notes are on the crystal's structure and ground state.", "In an intermetallic compound, boride, carbide or silicide of a transition metal, the gap in r²SCAN can be too wide as well as too narrow."], "structure": {"cell": {"a": 5.983}, "sites": [["Ti", "4a", 0, 0, 0], ["Ru", "4c", 0.25, 0.25, 0.25], ["Os", "4d", 0.75, 0.75, 0.75], ["Si", "4b", 0.5, 0.5, 0.5]], "relaxed_in": "r²SCAN", "starting_structure": "a calculated one from the Open Quantum Materials Database"}, "values": {"sites": {"Ru": {"isomer_shift_mm_per_s": -0.4, "quadrupole_coupling_mm_per_s": 0}}}, "ground_state": {"method": "r²SCAN", "program": "dft", "energy_above_hull_meV_per_atom": 0, "magnetic_order": "none"}, "notes_on_the_results": {"notes": ["By Löwdin's projections, Ru's d orbitals hold 7.50 electrons. These counts move charge from anions to cations, so they compare only between sites with like neighbours, and to about 0.03 electron."]}, "run_times": {"this_property": ["r²SCAN single point with electric field gradients, 2 runs (4 atoms): 15 s (19×19×19 k-mesh) and 31 s (27×27×27 k-mesh) on 4 vCPUs (Intel Xeon).", "r²SCAN single point (4 atoms, 16×16×16 k-mesh): 7 s on 4 vCPUs (AMD EPYC).", "Together these used 3.5 vCPU-minutes."]}}